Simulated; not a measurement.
{"formula": "Tl4WF7", "space_group": "C2/m", "property": "magnetic ground state among collinear orders", "method": {"name": "r²SCAN+U (U = 3 eV on W)", "program": "dft", "known_error": "On oxides and halides with a U in our tests, it told rightly whether a magnet has a net moment or is an antiferromagnet in 158 of 184, missed measured ordered moments by 0.3 μB on average, and gave an order to 10 of 11 that really have none. Its competing phases and elements may have used any of our builds. Put on one zero, their energies agreed within 0.13 meV per atom in nine of ten, but about one magnetic run in fifty ended in another state."}, "notes": ["The moments are spins alone, and a site's is that within a sphere whose radius is about 0.4 of its atom's shortest bond. That holds only a third to three quarters of a 4d or 5d ion's spin.", "A label such as F2 counts that element's sites, in the structure's order.", "The values with spin–orbit coupling rest on a further run, with no atom moved and the spins started along c. All the others leave it out.", "The gap in r²SCAN+U may be too narrow, but a U on Mo or W can also open a gap in a crystal that is really a metal.", "The magnetic orders were compared without spin–orbit coupling, which is strong on W, and can change which is lowest."], "caution": "Some of these results are doubtful; see the notes after them.", "structure": {"cell": {"a": 12.694, "b": 4.182, "c": 10.88, "beta": 120.8}, "sites": [["Tl", "4i", 0.1861, 0, 0.7955], ["Tl", "4i", 0.4041, 0, 0.5957], ["W", "2a", 0, 0, 0], ["F", "2b", 0, 0.5, 0], ["F", "4i", 0.0553, 0, 0.2142], ["F", "4i", 0.1829, 0, 0.0548], ["F", "4i", 0.2062, 0, 0.5691]], "relaxed_in": "r²SCAN+U (U = 3 eV on W)", "starting_structure": "a calculated one from the Alexandria database"}, "values": {"magnetic_order": "antiferromagnetic", "kind_of_order_is_decided_in_this_method": true, "net_moment_μB_per_formula_unit": 0.0, "site_moments_μB": {"W": [1.49, -1.49], "F2": [0.04, -0.04], "F3": [0.03, -0.03]}, "with_spin_orbit": {"sizes_of_spin_moments_μB": {"W": 1.47}}, "without_it_on_the_same_k_points": {"sizes_of_spin_moments_μB": {"W": 1.49}}, "list_of_orders": [{"order": "the ground state's order (spins opposed in all of the W–W pairs at 4.20 Å, half at 6.68 Å and half at 9.60 Å)", "energy_meV_per_magnetic_atom": -29}, {"order": "spins opposed in none of the W–W pairs at 4.20 Å, none at 6.68 Å and all at 9.60 Å", "energy_meV_per_magnetic_atom": 0.0}, {"order": "parallel spins", "energy_meV_per_magnetic_atom": 0}, {"order": "spins opposed in none of the W–W pairs at 4.20 Å, all at 6.68 Å and none at 9.60 Å", "energy_meV_per_magnetic_atom": 0.0}]}, "ground_state": {"method": "r²SCAN+U", "program": "dft", "energy_above_hull_meV_per_atom": 60}, "notes_on_the_results": {"notes": ["By their coarse meshes of k-points, the list's energies can be several meV off.", "The lowest calculated mixture of competing phases rests on the fitted energy of W, with which that metal's compounds are usually off by 0.1 eV for each of its atoms, and seldom by over 0.3. Alloys and other metal-rich compounds of W are left out in r²SCAN+U, and one of them might lower the mixture.", "Spins are opposed in all of the W–W pairs at 4.18 Å. The spins form alternating (1 1 −1) layers, 3.9 Å apart. The pairs that F bridges at over 140° are W–F–W at 4.18 Å (180°), all opposed.", "This is the lowest state found from six collinear starts. The list's distances and energies, per W, are from rougher runs with fewer k-points, on the structure relaxed from parallel spins. With the two compared states relaxed and with the full k-points, this state lies 30 meV per W below parallel spins. The list leaves out further states, from 0.0 up."]}}